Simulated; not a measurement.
{"formula": "ZrZn2", "space_group": "Fd-3m", "property": "relaxed structure and ground state", "method": {"name": "PBE+D3", "program": "dft", "in_general": "The crystal is relaxed with density functional theory in a plane-wave PAW code, using PBE+D3, with spin. That is PBE, a GGA functional, with the D3(BJ) correction for dispersion forces. DFT starts from a learned potential's guess (PET-MAD or PET-OMat) where that lies near the starting structure, and from the starting structure too where the guess goes far. A few collinear magnetic orders are tried wherever a moment survives, and the relaxation keeps the starting symmetry unless such an order lowers it. All this is at 0 K, for perfectly ordered crystals, without zero-point energy, spin–orbit coupling or a Hubbard U."}, "values": {"volume_Å3_per_atom": 16.15, "density_g_per_cm3": 7.61, "formation_energy_eV_per_atom": -0.331, "band_gap_eV": 0.0, "magnetic_order": "ferromagnetic", "net_spin_moment_μB_per_formula_unit": 0.86, "largest_atomic_spin_moment_μB": 0.52}, "structure": {"origin_choice": 2, "cell": {"a": 7.291}, "sites": [["Zr", "8a", 0.125, 0.125, 0.125], ["Zn", "16d", 0.5, 0.5, 0.5]], "relaxed_in": "PBE+D3", "starting_structure": "a measured one from the Crystallography Open Database", "before_relaxation": {"space_group": "Fd-3m", "origin_choice": 2, "cell": {"a": 7.397}, "sites": [["Zr", "8a", 0.125, 0.125, 0.125], ["Zn", "16d", 0.5, 0.5, 0.5]]}}, "measured": ["Measured at an unlisted temperature: a = 7.397 Å (Schreurs et al., Materials Research Bulletin 24, 1141, 1989; COD 1540924). The relaxed volume is 4.2% smaller."], "notes_on_the_results": {"notes": ["Relaxed ZrZn₂: space group Fd-3m, 6 atoms in the primitive cell, 16.15 Å³ per atom, 7.61 g/cm³", "Neighbours: Zr has 12 Zn at 3.02 Å and 4 Zr at 3.16 Å. Zn has 6 Zn at 2.58 Å and 6 Zr at 3.02 Å [icosahedron].", "Formation energy: −0.331 eV per atom, from hcp Zr (space group P6_3/mmc) and hcp Zn (space group P6_3/mmc).", "Magnetism: ferromagnetic, with a net moment of 0.86 μB per formula unit (μ₀M = 0.208 T). The moments within atomic spheres, whose radii are about 0.4 of each atom's shortest bond and so grow with it, are Zr 0.52 μB.", "This is the lowest state found from seven collinear starts. On the structure relaxed from parallel spins, rougher runs with fewer k-points give the states these energies in meV per Zr, by the share of Zr–Zr pairs that are opposed: parallel, 0; 1/4 at 3.16 Å and 7/12 at 6.05 Å (0.4 μB on Zr), +23; 1/4 at 3.16 Å and 3/4 at 6.05 Å (0.4 μB on Zr), +29; half at 3.16 Å and half at 6.05 Å (0.2 μB on Zr), +37. With each relaxed and with the full k-points, the best other state of short period lies 25 meV per Zr higher. An order that turns over less often, as with two layers up and two down, or unevenly, as with one spin in four, lies closer to parallel spins, at +23 meV per Zr in the rougher runs, but isn't counted as the best other state. The list leaves out the state without moments, which lies at +48.", "Band gap (PBE+D3): none, so it is a metal. The density of states at the Fermi level, averaged over about 0.1 eV, is 0.60 per eV per atom. Its spin polarisation is 49%, in favour of the minority spin."]}, "run_times": {"this_calculation": ["PBE+D3 single point, 10 runs: from 3 s (6 atoms, 7×7×7 k-mesh, light settings) to 13 s (12 atoms, 500 k-points, spin-polarised) on 4 vCPUs (AMD EPYC), summing to 67 s.", "PBE+D3 single point (24 atoms, 108 k-points, spin-polarised, light settings): 17 s on 16 vCPUs (AMD EPYC).", "PBE+D3 relaxation (6 atoms, 7×7×7 k-mesh, spin-polarised, 4 steps): 7 s on 4 vCPUs (AMD EPYC).", "PBE+D3 relaxation (12 atoms, 196 k-points, spin-polarised, 4 steps): 18 s on 16 vCPUs (Intel Xeon).", "PBE+D3 single point (6 atoms, 7×7×7 k-mesh, spin-polarised, light settings): 7 s on 4 vCPUs (AMD EPYC).", "PBE+D3 single point with band energies (6 atoms, 1,024 k-points, bands at 96 k-points, spin-polarised): 9 s on 4 vCPUs (AMD EPYC).", "s-dftd3, D3 dispersion energies at several volumes (6 atoms): 1 s on 4 vCPUs (AMD EPYC).", "Together these used 15 vCPU-minutes."]}}